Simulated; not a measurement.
{"formula": "V2Cr3Ge", "space_group": "P6_3/mmc", "property": "plasma frequency and Fermi velocity", "method": {"name": "r²SCAN", "program": "The DFT code and BoltzTraP2 26.3.1", "known_error": "In our tests on 28 metals, its plasma frequencies missed the measured ones by 13% in the median and were mostly too high, most of all in the magnets Fe and FeSn, at 1.7 and 2.6 times the measured."}, "notes": ["BoltzTraP2 interpolated the bands from 308 irreducible k-points. The sums over the Fermi surface are at 300 K, without spin–orbit coupling. The plasma frequency is Drude's, unscreened. All electrons are taken to have one mean free path λ, which isn't calculated. Correlations that make electrons heavier are left out.", "The remaining notes are on the crystal's structure and ground state.", "r²SCAN puts the magnetic metals Cr, Fe and Co too low in energy beside many of their compounds, so one that has been made can seem unstable, most of all where that element is among its competing phases."], "values": {"plasma_frequency_eV": 2.4, "rms_fermi_velocity_1e5_m_per_s": 2.76, "resistivity_times_mean_free_path_1e-16_ohm_m2": 24.6, "lowest_plasma_frequency_eV": 2.36, "highest_plasma_frequency_eV": 2.42, "resistivity_times_mean_free_path_along_best_axis_1e-16_ohm_m2": 24.4, "resistivity_times_mean_free_path_along_worst_axis_1e-16_ohm_m2": 24.7}, "structure": {"cell": {"a": 4.699, "c": 7.94}, "sites": [["V", "4f", "1/3", "2/3", 0.0658], ["Cr", "6h", 0.8247, 0.6494, 0.25], ["Ge", "2a", 0, 0, 0]], "relaxed_in": "r²SCAN", "starting_structure": "a guess, made by putting other elements into a known structure and scaling its cell"}, "ground_state": {"method": "r²SCAN", "program": "dft", "energy_above_hull_meV_per_atom": 219, "magnetic_order": "none"}, "notes_on_the_results": {"notes": ["The plasma frequency is 2.42 eV in the ab plane and 2.36 along c, with a root mean square of 2.40. On their own k-mesh, these sums have 0.37 states per eV and atom at the Fermi level.", "The resistivity times λ is 24.7 × 10⁻¹⁶ Ω m² in the ab plane and 24.4 along c, with a harmonic mean of 24.6."]}, "run_times": {"this_property": ["r²SCAN single point with band energies (12 atoms, 405 k-points, bands at 56 k-points): 22 s on 4 vCPUs (AMD EPYC).", "r²SCAN single point with band energies, 4 runs (12 atoms, 405 k-points): from 8 s (bands at 120 k-points) to 20 s (bands at 320 k-points) on 16 vCPUs (AMD EPYC), summing to 61 s.", "BoltzTraP2, band interpolation and Boltzmann transport, 3 runs (12 atoms): from 3 s (9 bands, 120 irreducible k-points) to 4 s (10 bands, 308 irreducible k-points) on 4 vCPUs, summing to 11 s.", "Together these used 18 vCPU-minutes."]}}